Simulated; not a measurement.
{"material": "amorphous Sn₄₉Al₂₆Si₁₆Zn₉ oxide", "family": "amorphous oxide semiconductors", "design": {"base": "Sn", "second": "Zn", "second_percent": 9, "third": "Si", "third_percent": 16, "fourth": "Al", "fourth_percent": 26}, "nominal_atomic_percent": {"Al": 9.35, "O": 64.03, "Si": 5.76, "Sn": 17.63, "Zn": 3.24}, "method": "One cell of this glass, which learned potentials quenched from the melt and DFT then relaxed. One cell's values scatter about the glass's. Springs kept the hot anions from pairing. So fast a quench leaves more disorder than a real glass has, and the composition may really crystallise or unmix. VASP then calculated the cells in r²SCAN+rVV10 at one k-point, without spin. A cell counts as relaxed if no force is over 0.15 eV/Å. A learned potential proposes how the ions follow a strain or a field, and directions in which it slides are pinned. That can leave one cell's modulus a fifth too high. The moduli are Voigt's averages, an upper bound. Neighbours are counted within 1.32 times the cation's usual distance to its three nearest anions, and their means are over the cations. The mean bond length averages each kind of bond's median. The formation energy is from the elements' crystals and molecules, whose runs had their own cutoff and k-meshes, with no correction. The electrons' responses are plain r²SCAN's. The spectrum is of independent electrons on a finer mesh, with the empty bands raised by HSE06's shift. Tauc's line is fitted where α is 30,000 to 200,000 per cm, and no gap is given where it ends well below the cells' lowest transitions. The index is at 633 nm, from ε∞ in a finite field, with that spectrum's dispersion.", "check_against_measurements": {"summary": "Against measurements on dense films and bulk glasses of oxides and oxynitrides, this method's mean error, and its root-mean-square error in a change, were: density 1% low and 5% (45 cases); Young's modulus 18% low and 21% (29 cases); index 1% high and 3% (34 cases); dielectric constant κ 3% low and 37% (76 cases); Tauc gap 13% low and 23% (31 cases, and 1 with no value). Over amorphous materials of all sorts, they were 1% high and 2% for 50 bond lengths, and 1% high and 13% for 53 coordination numbers. No formation energy or thermal conductivity was compared.", "properties": {"density": {"bar": "met", "least_change_taken_as_resolved": "12%"}, "Young's modulus": {"bar": "missed, with an error in a change of 21% (23% among films), against a bar of 11% and 64% for predicting no change", "least_change_taken_as_resolved": "26%"}, "refractive index": {"bar": "missed, with an error in a change of 4.1% among films, against a bar of 3.5% and 19% for predicting no change", "least_change_taken_as_resolved": "7%"}, "dielectric constant κ": {"bar": "missed, with an error in a change of 37% (45% among films), against a bar of 15% and 90% for predicting no change", "least_change_taken_as_resolved": "57%"}, "mean bond length": {"bar": "missed, with an error in a change of 2.7% among films, against a bar of 2% and 22% for predicting no change", "least_change_taken_as_resolved": "4%"}, "mean coordination number": {"bar": "missed, with an error in a change of 13% (15% among films), against a bar of 10% and 69% for predicting no change", "least_change_taken_as_resolved": "17%"}}}, "atoms_in_the_cell": {"Al": 10, "O": 64, "Si": 5, "Sn": 18, "Zn": 3}, "density_g_per_cm3": 4.966, "youngs_modulus_gpa": 115.49, "mean_coordination": 5.056, "mean_bond_length_angstrom": 1.938, "formation_energy_ev_per_atom": -2.253, "static_dielectric_constant": 10.751, "refractive_index": 1.853, "bulk_modulus_gpa": 98.591, "shear_modulus_gpa": 44.257, "electronic_dielectric_constant": 3.323, "hse06_gap_between_levels_at_gamma_ev": 3.011, "failures": [], "structure_from_the_learned_potential": {"cubic_cell_side_angstrom": 10.818, "positions_angstrom": {"Al": [[1.519, 5.266, 1.532], [5.484, 10.536, 5.203], [1.526, 1.986, 8.842], [5.954, 2.597, 10.71], [8.285, 0.765, 1.298], [3.184, 3.915, 9.96], [8.914, 3.052, 3.39], [10.801, 7.658, 0.381], [3.422, 6.639, 2.922], [3.79, 1.197, 10.083]], "O": [[6.134, 9.067, 4.231], [0.469, 10.041, 9.026], [6.849, 3.868, 9.928], [10.773, 6.038, 1.131], [4.098, 8.053, 9.881], [0.961, 0.763, 2.788], [5.489, 1.483, 9.429], [6.779, 1.7, 1.108], [3.632, 10.454, 8.955], [9.389, 4.499, 9.654], [5.309, 6.803, 7.172], [0.984, 3.6, 1.969], [4.763, 0.511, 3.741], [2.567, 2.307, 4.531], [9.791, 1.499, 0.225], [2.101, 8.351, 7.224], [6.215, 8.448, 0.431], [7.304, 10.334, 2.291], [4.625, 9.289, 6.167], [8.865, 4.091, 2.016], [2.845, 9.741, 2.388], [4.916, 6.956, 2.173], [9.672, 3.816, 7.124], [6.029, 5.923, 4.536], [0.836, 5.981, 4.97], [7.37, 5.201, 7.108], [1.951, 1.094, 7.191], [2.604, 5.318, 0.17], [8.794, 9.383, 4.178], [10.668, 1.784, 8.334], [2.643, 5.06, 2.996], [10.461, 3.128, 4.449], [7.137, 6.95, 8.989], [9.992, 6.616, 8.037], [0.65, 8.78, 3.634], [8.466, 10.313, 10.76], [4.281, 5.144, 9.209], [10.542, 8.625, 6.23], [4.183, 2.802, 0.217], [9.179, 1.392, 2.729], [1.117, 7.508, 9.863], [9.862, 0.476, 5.709], [4.364, 4.035, 5.827], [6.109, 9.74, 8.997], [1.925, 5.821, 7.861], [3.293, 2.534, 8.658], [8.835, 9.457, 8.264], [2.199, 10.093, 5.222], [4.626, 0.906, 6.509], [1.931, 1.31, 10.502], [1.407, 3.529, 6.445], [4.501, 10.622, 0.329], [7.035, 10.737, 6.164], [7.565, 3.202, 4.456], [2.085, 7.296, 1.954], [1.301, 3.676, 9.483], [0.4, 9.149, 1.144], [8.136, 1.464, 8.637], [6.628, 2.798, 7.098], [6.908, 5.904, 0.773], [7.525, 7.664, 2.554], [9.1, 7.467, 10.757], [3.34, 7.385, 4.523], [7.525, 7.848, 6.375]], "Si": [[7.481, 9.096, 3.29], [1.52, 8.824, 2.253], [6.918, 6.751, 7.396], [4.718, 9.531, 9.915], [6.329, 7.233, 1.529]], "Sn": [[3.016, 10.162, 7.059], [2.887, 6.629, 9.371], [5.188, 7.516, 5.333], [1.438, 4.155, 4.38], [0.193, 4.93, 8.273], [9.677, 0.33, 9.339], [0.219, 8.276, 8.173], [8.901, 5.366, 0.592], [7.693, 8.679, 9.889], [10.617, 2.192, 6.314], [1.406, 7.882, 5.244], [0.637, 1.869, 1.181], [8.054, 3.577, 8.343], [8.716, 9.499, 6.194], [6.363, 0.882, 7.808], [3.32, 2.564, 6.526], [2.736, 0.432, 3.706], [6.326, 4.209, 5.542]], "Zn": [[5.528, 0.306, 1.92], [10.187, 0.018, 3.776], [5.942, 5.615, 9.89]]}}, "structure_relaxed_by_dft": {"cubic_cell_side_angstrom": 10.8, "positions_angstrom": {"Al": [[1.526, 5.281, 1.532], [5.482, 10.524, 5.196], [1.519, 1.988, 8.837], [5.945, 2.602, 10.707], [8.272, 0.764, 1.3], [3.182, 3.906, 9.955], [8.905, 3.033, 3.383], [10.785, 7.641, 0.385], [3.422, 6.626, 2.936], [3.781, 1.194, 10.071]], "O": [[6.121, 9.05, 4.226], [0.476, 10.03, 9.013], [6.839, 3.864, 9.905], [10.748, 6.025, 1.137], [4.081, 8.028, 9.858], [0.98, 0.767, 2.784], [5.485, 1.484, 9.428], [6.774, 1.705, 1.118], [3.618, 10.441, 8.945], [9.382, 4.486, 9.634], [5.299, 6.783, 7.173], [0.987, 3.611, 1.986], [4.77, 0.515, 3.736], [2.567, 2.303, 4.533], [9.766, 1.51, 0.221], [2.101, 8.343, 7.222], [6.191, 8.435, 0.422], [7.3, 10.313, 2.286], [4.622, 9.283, 6.17], [8.855, 4.059, 1.992], [2.862, 9.715, 2.396], [4.9, 6.952, 2.173], [9.652, 3.795, 7.093], [6.004, 5.915, 4.535], [0.821, 5.963, 4.925], [7.373, 5.193, 7.094], [1.93, 1.108, 7.176], [2.6, 5.316, 0.159], [8.781, 9.353, 4.175], [10.648, 1.786, 8.327], [2.657, 5.046, 2.994], [10.447, 3.106, 4.439], [7.132, 6.939, 8.979], [9.962, 6.607, 8.024], [0.65, 8.78, 3.633], [8.457, 10.298, 10.752], [4.261, 5.117, 9.161], [10.523, 8.599, 6.224], [4.176, 2.8, 0.234], [9.19, 1.376, 2.721], [1.114, 7.486, 9.849], [9.854, 0.46, 5.704], [4.358, 4.034, 5.81], [6.095, 9.722, 8.977], [1.895, 5.848, 7.796], [3.291, 2.513, 8.658], [8.823, 9.444, 8.253], [2.198, 10.093, 5.213], [4.609, 0.908, 6.502], [1.918, 1.328, 10.503], [1.407, 3.54, 6.436], [4.488, 10.602, 0.336], [7.027, 10.728, 6.152], [7.546, 3.191, 4.44], [2.076, 7.271, 1.965], [1.308, 3.69, 9.444], [0.405, 9.135, 1.145], [8.127, 1.457, 8.606], [6.603, 2.795, 7.084], [6.888, 5.888, 0.766], [7.514, 7.643, 2.542], [9.086, 7.459, 10.739], [3.324, 7.375, 4.532], [7.509, 7.848, 6.368]], "Si": [[7.468, 9.072, 3.284], [1.528, 8.811, 2.252], [6.916, 6.74, 7.386], [4.704, 9.508, 9.904], [6.31, 7.218, 1.521]], "Sn": [[3.001, 10.156, 7.05], [2.878, 6.609, 9.318], [5.176, 7.513, 5.342], [1.434, 4.134, 4.35], [0.186, 4.92, 8.23], [9.662, 0.333, 9.325], [0.216, 8.262, 8.169], [8.881, 5.356, 0.581], [7.681, 8.67, 9.872], [10.621, 2.174, 6.303], [1.39, 7.856, 5.245], [0.614, 1.881, 1.198], [8.044, 3.563, 8.325], [8.705, 9.493, 6.187], [6.344, 0.881, 7.798], [3.318, 2.573, 6.53], [2.746, 0.438, 3.698], [6.319, 4.206, 5.536]], "Zn": [[5.523, 0.295, 1.915], [10.197, 10.772, 3.765], [5.917, 5.607, 9.854]]}}, "run_times": ["melt and quench on the learned potential PET-MAD-S 1.6 (with VASP's single points, to correct its pressure), 6 runs (100 to 103 atoms): 1,727 to 5,106 s each on 16 vCPUs (AMD EPYC, Intel Xeon).", "r²SCAN+rVV10 relaxation in VASP, 6 runs (100 to 103 atoms): 587 to 898 s each on 16 vCPUs (AMD EPYC, Intel Xeon).", "r²SCAN response to a field in VASP, 4 runs (100 to 103 atoms): 928 to 2,729 s each on 16 vCPUs (AMD EPYC, Intel Xeon).", "r²SCAN+rVV10 force constants in VASP, 4 runs (100 to 103 atoms): 1,483 to 2,326 s each on 16 vCPUs (AMD EPYC, Intel Xeon).", "r²SCAN+rVV10 elastic constants in VASP, 6 runs (100 to 103 atoms): 2,012 to 4,490 s each on 16 vCPUs (AMD EPYC, Intel Xeon).", "HSE06 levels in VASP, 4 runs (100 to 103 atoms): 219 to 265 s each on 16 vCPUs (AMD EPYC, Intel Xeon).", "r²SCAN optical spectrum in VASP, 4 runs (100 to 103 atoms): 1,310 to 2,681 s each on 16 vCPUs (AMD EPYC, Intel Xeon)."]}